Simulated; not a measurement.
{"formula": "CoAsS", "space_group": "Pca2_1", "property": "surface energy and band edges", "of": {"face": "(0 1 0)", "termination": "S, with Co at 0.61 Å beneath it as cut"}, "method": {"name": "r²SCAN on a slab, with HSE06 for the band edges that are marked so", "program": "dft", "known_error": "In our tests on ten faces, ionisation energies were on average 0.4 eV off in HSE06 and 0.8 in r²SCAN, and up to 1.1 and 1.7 too low (MgO), and seven faces' affinities 0.3 and 0.4 eV off on average, and up to 0.9 and 1.2; the surface energy is untested."}, "notes": ["The slab has no spin, so any moment that Co would take up at the face is left out.", "The band edges are the crystal's own, and leave out the face's states in the gap.", "The cut breaks 12.9 Co–S (2.28 Å) bonds per nm², for the two new faces together.", "The slab is bare and stoichiometric. A learned potential (PET-OMat) chose its cut and starting positions, from which r²SCAN relaxed it, with its middle held. A reconstruction may have been missed.", "The remaining notes are on the crystal's structure and ground state.", "A real form can lie above another if it is made at high pressure or temperature. DFT can also misrank two forms, as r²SCAN puts rutile above anatase, and hcp Co above bcc.", "The gap in r²SCAN is typically 20 to 30% too narrow, by our tests."], "caution": "Some of these results are doubtful; see the notes after them.", "structure": {"cell": {"a": 5.561, "b": 5.567, "c": 5.556}, "sites": [["Co", "4a", 0.0051, 0.2408, 0], ["As", "4a", 0.1198, 0.6305, 0.1178], ["S", "4a", 0.1175, 0.1307, 0.3808]], "relaxed_in": "r²SCAN", "starting_structure": "a measured one from the Crystallography Open Database", "slab": {"atoms": 36, "thickness_A": 16.7, "surface_cell": {"a": 5.56, "b": 5.56, "gamma": 90.0}}}, "values": {"surface_energy_J_per_m2": 0.96, "ionisation_energy_eV": 5.76, "electron_affinity_eV": 4.65, "ionisation_energy_hse06_eV": 6.03, "electron_affinity_hse06_eV": 4.26, "gap_at_face_eV": 0.77, "filled_surface_states_above_valence_top_eV": 0.21, "empty_surface_states_below_conduction_bottom_eV": 0.13, "tensile_surface_stress_averaged_over_directions_N_per_m": 0.2, "outer_atoms_move_out_from_slab_middle_A": {"S": -0.05}}, "ground_state": {"method": "r²SCAN", "program": "dft", "energy_above_hull_meV_per_atom": 6, "magnetic_order": "none"}, "notes_on_the_results": {"notes": ["The band edges in HSE06 rest on its gap for the crystal, of 1.77 eV. If this gap lies between the filled and the empty d levels of Co, HSE06 may overstate it, since in pyrite it sets such levels over 1 eV farther apart than GW does (Zhang and Jiang, 2021, Front. Chem. 9, 747972).", "The remaining notes are on the crystal's structure and ground state.", "The crystal lies 6 meV per atom above another structure of this formula, one from the Materials Project in space group Pmn2_1."]}, "run_times": {"this_property": ["The learned potential PET-OMat, first guess at the structure, which DFT may not use (12 atoms): 8 s on 4 vCPUs (AMD EPYC).", "The learned potential PET-OMat, screening and relaxations of candidate slabs, 3 runs (at most 128 atoms): from 39 s (1 face) to 4.3 min (12 faces) on 16 vCPUs, summing to 5.8 min.", "r²SCAN relaxation in a fixed cell (24 atoms, 9 k-points, cell with vacuum, 4 steps): 30 s on 4 vCPUs (AMD EPYC).", "r²SCAN relaxation in a fixed cell, 6 runs (cell with vacuum): from 13 s (24 atoms, 9 k-points, 5 steps) to 61 s (36 atoms, 49 k-points, 4 steps) on 16 vCPUs (AMD EPYC), summing to 2.9 min.", "r²SCAN single point, 7 runs: from 13 s (12 atoms, 80 k-points) to 38 s (24 atoms, 16 k-points, cell with vacuum) on 4 vCPUs (AMD EPYC), summing to 2.8 min.", "r²SCAN single point, 8 runs: from 20 s (36 atoms, 16 k-points, cell with vacuum) to 87 s (36 atoms, 100 k-points, cell with vacuum) on 16 vCPUs (AMD EPYC), summing to 5.7 min.", "r²SCAN single point with band energies, 2 runs (36 atoms, 36 k-points, cell with vacuum): 61 s (bands at 28 k-points) and 71 s (bands at 38 k-points) on 16 vCPUs (AMD EPYC).", "r²SCAN single point with band energies, 2 runs (12 atoms, bands at 1 k-point): 10 s (36 k-points) and 13 s (5×5×5 k-mesh) on 4 vCPUs (AMD EPYC).", "HSE06 single point with band energies (12 atoms, 5×5×5 k-mesh, bands at 8 k-points): 59 s on 16 vCPUs (AMD EPYC).", "HSE06 single point, 3 runs (24 atoms, cell with vacuum): from 41 s (9 k-points) to 79 s (16 k-points) on 16 vCPUs (AMD EPYC), summing to 2.7 min.", "Together these used 5.7 vCPU-hours.", "These runs were for 3 cuts of its faces together."]}}